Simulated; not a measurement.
{"material": "TiCr₂ on AlN(000-1)", "family": "contacts to nitride semiconductors", "design": {"semiconductor": "AlN", "face": "(000-1)", "contact": "TiCr2"}, "name": "TiCr₂ on AlN(000-1)", "semiconductor": "AlN", "semiconductor_face": "(000-1)", "contact": "TiCr2", "contact_structure": "relaxed from COD 1525361", "contact_space_group": "P6_3/mmc", "spin": "none, so any magnetic order is left out", "terminating_element": null, "segregated_element": null, "method": "Periodic cells of alternating semiconductor and contact, each with two interfaces and its own orientation of the contact, which takes the strain. The learned potential PET-MAD chose each cell's endings and arrangement. Our DFT code then relaxed all but the semiconductor's middle in r²SCAN (PAW, 480 eV). A barrier joins r²SCAN's Fermi level to the bulk's HSE06 band edges through the electrostatic potential in that middle, with spin–orbit coupling in the valence edge. It is the named face's, and the interface energy is the mean of that face's and the opposite one's. The interface energy is against the bulk semiconductor and the strained contact, whose strain energy is the learned potential's, at the chemical potentials given, and against the pure element for any added atoms. A relaxation has settled once its forces are under 0.12 eV/Å and the next step promises under 0.03 eV, or once they are under 0.35 eV/Å and two steps have gained under 0.03 eV.", "check_against_measurements": {"summary": "This method failed its comparison with measurements on such contacts. Against published electron barriers of 13 contacts on GaN and AlN, it was 1.16 eV off (root mean square), though studies of n-type and p-type layers differ by more than that among themselves. Within one study, the difference between two contacts was 1.00 eV off, which is worse than the 0.42 eV of predicting none. AlGaN₂, BN, most compounds and interface energies are unchecked. That comparison came before the search was made to favour stoichiometric faces, and a rerun of most of its cases was still worse than predicting none. The calculated gaps of GaN and AlN are 3.15 and 5.61 eV, against a measured 3.43 (Liu et al., MRS Proceedings) and 6.02 (Physical Review B 82, 075208, 2010). So these values are this method's, and aren't known to be a real contact's.", "properties": {}}, "notes": ["with one cell, the barrier is that of the arrangement found, and another search could give a different one", "on this polar face the barrier is rough, as the potential's slope in the semiconductor's middle is followed in a straight line to the face", "every interface is clean and at 0 K; the search lets the outer 3 to 4 Å of each crystal mix, which for a reactive metal can take up most or all of the contact, as that may be only 11 Å thick", "the search is short and can miss the lowest arrangement, and the barriers have no image lowering or band bending", "the k-mesh is shifted to leave out the zone's centre, so states at a band's very edge aren't sampled; a negative barrier means that the Fermi level lies in the band, and its size is rough", "VASP supplied the band edges' small steps from the k-mesh to the true extrema, and the spin–orbit shift", "the search could add or remove outer atoms, so the element that meets the contact needn't be the one that usually ends this face"], "caution": "Some of these results are doubtful; see the notes after them.", "electron_barrier_eV": 1.64, "hole_barrier_eV": 3.96, "hse06_band_gap_eV": 5.61, "interface_energy_J_per_m2": 1.18, "values_are": "means over the cells", "cells_without_a_result": 0, "barrier_standard_error_eV": 0.27, "barrier_standard_error_is": "from the 0.27 eV by which such a contact's cells usually scatter", "chemical_potentials_against_the_elements_eV": {"Al": -1.63, "N": -1.63, "Ti": -0.12, "Cr": -0.06}, "cells": [{"contact_face": "(0001)", "contact_strains_percent": [-2.3, -2.3], "area_angstrom2": 58.5, "formula": "Al63Cr51N70Ti30", "electron_barrier_eV": 1.64, "hole_barrier_eV": 3.96, "interface_energy_J_per_m2": 1.18, "rough_electron_barrier_at_the_opposite_face_eV": 2.78, "k_mesh": [4, 4, 1], "largest_force_eV_per_angstrom": 0.071, "relaxation_settled": true, "thickest_mixed_layer_angstrom": 0.0, "contact_atoms": 81, "contact_atoms_over_3.6_angstrom_from_the_semiconductors": 54, "structure_from_the_learned_potential": {"lattice_angstrom": [[6.212, 5.38, 0.0], [-7.765, 2.69, 0.0], [3.712, 0.679, 41.609]], "species": ["Cr", "Cr", "Cr", "Cr", "Cr", "Cr", "Cr", "Cr", "Cr", "Ti", "Ti", "Ti", "Cr", "Cr", "Cr", "Ti", "Ti", "Ti", "N", "N", "N", "N", "N", "N", "N", "Al", "Al", "Al", "Al", "Al", "Al", "Al", "N", "N", "N", "N", "N", "N", "N", "Al", "Al", "Al", "Al", "Al", "Al", "Al", "N", "N", "N", "N", "N", "N", "N", "Al", "Al", "Al", "Al", "Al", "Al", "Al", "N", "N", "N", "N", "N", "N", "N", "Al", "Al", "Al", "Al", "Al", "Al", "Al", "N", "N", "N", "N", "N", "N", "N", "Al", "Al", "Al", "Al", "Al", "Al", "Al", "N", "N", "N", "N", "N", "N", "N", "Al", "Al", "Al", "Al", "Al", "Al", "Al", "N", "N", "N", "N", "N", "N", "N", "Al", "Al", "Al", "Al", "Al", "Al", "Al", "N", "N", "N", "N", "N", "N", "N", "Al", "Al", "Al", "Al", "Al", "Al", "Al", "N", "N", "N", "N", "N", "N", "N", "Al", "Al", "Al", "Al", "Al", "Al", "Al", "N", "N", "N", "N", "N", "N", "N", "Cr", "Cr", "Ti", "Ti", "Ti", "Cr", "Ti", "Ti", "Ti", "Cr", "Cr", "Cr", "Cr", "Cr", "Cr", "Cr", "Cr", "Cr", "Ti", "Ti", "Ti", "Cr", "Cr", "Cr", "Ti", "Ti", "Ti", "Cr", "Cr", "Cr", "Cr", "Cr", "Cr", "Cr", "Cr", "Cr", "Ti", "Ti", "Ti", "Cr", "Cr", "Cr", "Ti", "Ti", "Ti", "Cr", "Cr", "Cr", "Cr", "Cr", "Cr", "Cr", "Cr", "Cr", "Ti", "Ti", "Ti", "Cr", "Cr", "Cr", "Ti", "Ti", "Ti"], "cartesian_positions_angstrom": [[-5.447, 2.465, -15.366], [-2.47, 5.233, -15.365], [-1.674, 7.408, -15.355], [-0.836, 3.372, -15.34], [1.412, 3.762, -15.333], [2.239, 6.055, -15.293], [-3.187, 2.932, -15.281], [3.726, 4.246, -15.249], [0.727, 1.567, -15.234], [-0.126, 5.664, -13.972], [-1.524, 1.128, -13.773], [-4.761, 4.709, -13.419], [-2.19, 4.033, -13.216], [-6.568, 2.797, -13.152], [2.185, 4.574, -13.048], [-2.824, 6.804, -12.867], [-3.743, 1.925, -12.847], [0.126, 2.974, -12.73], [0.253, 4.94, -12.255], [3.394, 5.473, -12.168], [-1.785, 2.551, -12.164], [-0.197, 0.253, -12.119], [-3.087, 5.132, -12.084], [-5.106, 2.902, -12.084], [1.907, 2.916, -12.067], [0.032, 5.333, -10.385], [3.15, 5.382, -10.234], [-1.615, 2.65, -10.233], [-0.012, 0.055, -10.221], [-3.097, 5.334, -10.196], [1.63, 2.715, -10.197], [-4.743, 2.733, -10.184], [-1.513, 6.275, -9.755], [1.553, 6.274, -9.739], [-0.016, 3.551, -9.725], [-3.141, 3.556, -9.634], [3.159, 3.609, -9.617], [-1.56, 0.9, -9.604], [-6.246, 3.629, -9.6], [-1.536, 6.274, -7.792], [1.549, 6.271, -7.781], [-0.005, 3.582, -7.78], [-3.111, 3.576, -7.728], [3.12, 3.599, -7.72], [-1.556, 0.897, -7.718], [-6.226, 3.597, -7.71], [0.003, 5.374, -7.204], [-3.087, 5.379, -7.184], [-4.669, 2.678, -7.177], [-1.558, 8.053, -7.17], [1.552, 2.706, -7.171], [-1.547, 2.694, -7.167], [3.094, 5.391, -7.164], [-4.661, 2.684, -5.266], [-3.097, 5.38, -5.27], [-1.548, 2.693, -5.262], [0.001, 5.378, -5.281], [-0.002, -0.009, -5.263], [1.552, 2.696, -5.263], [3.101, 5.384, -5.261], [-6.214, 3.587, -4.689], [3.11, 3.586, -4.688], [-3.108, 3.585, -4.688], [-1.549, 6.271, -4.683], [-1.553, 0.896, -4.685], [0.001, 3.59, -4.683], [1.547, 6.274, -4.683], [-6.212, 3.586, -2.781], [3.106, 3.586, -2.781], [-3.106, 3.586, -2.781], [-1.553, 6.276, -2.781], [-1.553, 0.897, -2.781], [0.0, 3.586, -2.781], [1.553, 6.276, -2.781], [-4.659, 2.69, -2.193], [-3.106, 5.38, -2.193], [-1.553, 2.69, -2.193], [0.0, 5.38, -2.193], [0.0, 0.0, -2.193], [1.553, 2.69, -2.193], [3.106, 5.38, -2.193], [-4.659, 2.69, -0.294], [-3.106, 5.38, -0.294], [-1.553, 2.69, -0.294], [0.0, 5.38, -0.294], [0.0, 0.0, -0.294], [1.553, 2.69, -0.294], [3.106, 5.38, -0.294], [-6.212, 3.586, 0.294], [3.106, 3.586, 0.294], [-3.106, 3.586, 0.294], [-1.553, 6.276, 0.294], [-1.553, 0.897, 0.294], [0.0, 3.586, 0.294], [1.553, 6.276, 0.294], [-6.212, 3.586, 2.193], [3.106, 3.586, 2.193], [-3.106, 3.586, 2.193], [-1.553, 6.276, 2.193], [-1.553, 0.897, 2.193], [0.0, 3.586, 2.193], [1.553, 6.276, 2.193], [-4.659, 2.69, 2.781], [-3.106, 5.38, 2.781], [-1.553, 2.69, 2.781], [0.0, 5.38, 2.781], [0.0, 0.0, 2.781], [1.553, 2.69, 2.781], [3.106, 5.38, 2.781], [-4.65, 2.693, 4.666], [-3.106, 5.372, 4.666], [-1.558, 2.695, 4.666], [0.002, 5.38, 4.662], [0.001, 0.0, 4.671], [1.554, 2.69, 4.662], [3.107, 5.379, 4.662], [-6.202, 3.588, 5.278], [3.108, 3.584, 5.284], [-3.106, 3.586, 5.326], [-1.556, 6.266, 5.278], [-1.56, 0.904, 5.278], [-0.003, 3.586, 5.284], [1.554, 6.279, 5.284], [-6.191, 3.585, 7.147], [-1.565, 6.259, 7.148], [-1.563, 0.916, 7.147], [-0.01, 3.589, 7.153], [3.109, 3.577, 7.153], [1.559, 6.284, 7.153], [-3.106, 3.587, 7.228], [-0.0, 0.0, 7.688], [1.542, 2.697, 7.78], [0.012, 5.385, 7.782], [3.105, 5.366, 7.782], [-4.668, 2.673, 7.847], [-1.534, 2.69, 7.848], [-3.116, 5.396, 7.847], [0.0, -0.0, 9.498], [1.47, 2.728, 9.626], [3.116, 5.287, 9.628], [0.077, 5.434, 9.628], [-1.511, 2.697, 9.747], [-4.673, 2.652, 9.746], [-3.132, 5.412, 9.746], [-3.105, 3.586, 10.251], [-1.506, 6.344, 10.267], [-6.295, 3.591, 10.266], [-1.516, 0.821, 10.27], [1.647, 6.234, 10.423], [3.023, 3.527, 10.423], [-0.01, 3.687, 10.423], [1.549, 4.487, 11.984], [-0.001, 0.004, 11.995], [-5.64, 4.431, 12.031], [-2.577, 0.976, 12.032], [-1.112, 5.358, 12.031], [-3.107, 3.588, 12.136], [-0.45, 2.755, 12.803], [4.047, 3.614, 12.804], [1.055, 7.083, 12.806], [-6.717, 3.58, 14.244], [-1.302, 0.467, 14.244], [-1.313, 6.714, 14.243], [2.597, 5.391, 14.277], [1.812, 3.122, 14.279], [0.239, 4.937, 14.279], [-2.069, 4.506, 14.31], [-2.834, 2.228, 14.31], [-4.428, 4.029, 14.313], [-5.185, 1.78, 15.777], [4.132, 3.598, 15.777], [-0.505, 2.69, 15.776], [-3.11, 3.586, 16.271], [-0.005, -0.001, 16.247], [1.549, 4.483, 16.258], [-2.586, 0.895, 16.776], [-1.04, 5.384, 16.777], [2.064, 1.788, 16.778], [-4.17, 2.669, 18.282], [5.149, 4.466, 18.28], [0.492, 3.568, 18.284], [-6.454, 2.232, 18.282], [2.866, 4.027, 18.284], [-1.79, 3.131, 18.283], [1.283, 5.852, 18.286], [-3.375, 4.957, 18.286], [-0.266, 1.369, 18.283], [-2.591, 0.896, 19.792], [-1.04, 5.378, 19.801], [2.067, 1.792, 19.8], [-3.113, 3.584, 20.286], [-0.007, -0.001, 20.287], [1.547, 4.482, 20.288], [-5.185, 1.793, 20.775], [4.138, 3.584, 20.777], [-0.52, 2.691, 20.777], [-2.849, 2.216, 22.278], [-1.298, 6.698, 22.296], [1.812, 3.111, 22.296], [2.599, 5.396, 22.282], [-2.058, 4.499, 22.298], [1.048, 0.916, 22.297], [-1.324, 0.459, 22.285], [0.224, 4.943, 22.298], [-4.434, 4.046, 22.296], [-5.197, 1.798, 23.791], [4.144, 3.58, 23.801], [-0.51, 2.694, 23.797], [-3.109, 3.592, 24.29], [-0.004, 0.003, 24.3], [1.543, 4.484, 24.295], [-2.596, 0.906, 24.732], [-1.05, 5.383, 24.822], [2.073, 1.796, 24.815]]}, "structure_relaxed_in_r2scan": {"lattice_angstrom": [[6.212, 5.38, 0.0], [-7.765, 2.69, 0.0], [3.67, 0.655, 41.544]], "species": ["Cr", "Cr", "Cr", "Cr", "Cr", "Cr", "Cr", "Cr", "Cr", "Ti", "Ti", "Ti", "Cr", "Cr", "Cr", "Ti", "Ti", "Ti", "N", "N", "N", "N", "N", "N", "N", "Al", "Al", "Al", "Al", "Al", "Al", "Al", "N", "N", "N", "N", "N", "N", "N", "Al", "Al", "Al", "Al", "Al", "Al", "Al", "N", "N", "N", "N", "N", "N", "N", "Al", "Al", "Al", "Al", "Al", "Al", "Al", "N", "N", "N", "N", "N", "N", "N", "Al", "Al", "Al", "Al", "Al", "Al", "Al", "N", "N", "N", "N", "N", "N", "N", "Al", "Al", "Al", "Al", "Al", "Al", "Al", "N", "N", "N", "N", "N", "N", "N", "Al", "Al", "Al", "Al", "Al", "Al", "Al", "N", "N", "N", "N", "N", "N", "N", "Al", "Al", "Al", "Al", "Al", "Al", "Al", "N", "N", "N", "N", "N", "N", "N", "Al", "Al", "Al", "Al", "Al", "Al", "Al", "N", "N", "N", "N", "N", "N", "N", "Al", "Al", "Al", "Al", "Al", "Al", "Al", "N", "N", "N", "N", "N", "N", "N", "Cr", "Cr", "Ti", "Ti", "Ti", "Cr", "Ti", "Ti", "Ti", "Cr", "Cr", "Cr", "Cr", "Cr", "Cr", "Cr", "Cr", "Cr", "Ti", "Ti", "Ti", "Cr", "Cr", "Cr", "Ti", "Ti", "Ti", "Cr", "Cr", "Cr", "Cr", "Cr", "Cr", "Cr", "Cr", "Cr", "Ti", "Ti", "Ti", "Cr", "Cr", "Cr", "Ti", "Ti", "Ti", "Cr", "Cr", "Cr", "Cr", "Cr", "Cr", "Cr", "Cr", "Cr", "Ti", "Ti", "Ti", "Cr", "Cr", "Cr", "Ti", "Ti", "Ti"], "cartesian_positions_angstrom": [[-5.409, 2.475, -15.32], [-2.41, 5.236, -15.311], [-1.66, 7.429, -15.347], [-0.789, 3.376, -15.315], [1.483, 3.807, -15.278], [2.293, 6.084, -15.296], [-3.132, 2.954, -15.276], [3.784, 4.286, -15.243], [0.748, 1.603, -15.242], [-0.096, 5.704, -13.948], [-1.52, 1.133, -13.772], [-4.718, 4.743, -13.397], [-2.131, 4.057, -13.22], [-6.534, 2.832, -13.187], [2.153, 4.539, -13.062], [-2.811, 6.842, -12.877], [-3.732, 1.941, -12.895], [0.143, 2.921, -12.764], [0.132, 4.89, -12.248], [3.363, 5.49, -12.19], [-1.776, 2.559, -12.167], [-0.174, 0.273, -12.13], [-3.093, 5.156, -12.1], [-5.09, 2.909, -12.084], [1.917, 2.906, -12.045], [0.016, 5.32, -10.394], [3.148, 5.389, -10.268], [-1.611, 2.656, -10.258], [-0.01, 0.058, -10.249], [-3.103, 5.343, -10.231], [1.621, 2.718, -10.197], [-4.738, 2.727, -10.219], [-1.52, 6.28, -9.746], [1.546, 6.266, -9.739], [-0.017, 3.55, -9.693], [-3.142, 3.563, -9.635], [3.157, 3.617, -9.614], [-1.561, 0.901, -9.612], [-6.243, 3.625, -9.602], [-1.538, 6.274, -7.811], [1.546, 6.267, -7.806], [-0.008, 3.579, -7.784], [-3.113, 3.576, -7.748], [3.121, 3.599, -7.736], [-1.558, 0.897, -7.74], [-6.225, 3.594, -7.729], [0.001, 5.374, -7.194], [-3.088, 5.379, -7.175], [-4.669, 2.676, -7.172], [-1.56, 8.055, -7.165], [1.554, 2.703, -7.162], [-1.552, 2.692, -7.158], [3.093, 5.391, -7.159], [-4.662, 2.683, -5.273], [-3.098, 5.38, -5.275], [-1.551, 2.691, -5.267], [-0.0, 5.379, -5.288], [-0.004, -0.009, -5.27], [1.551, 2.695, -5.268], [3.099, 5.384, -5.268], [-6.214, 3.586, -4.681], [3.11, 3.587, -4.68], [-3.109, 3.585, -4.679], [-1.549, 6.272, -4.675], [-1.554, 0.896, -4.676], [-0.0, 3.59, -4.676], [1.547, 6.274, -4.674], [-6.212, 3.586, -2.781], [3.106, 3.586, -2.781], [-3.106, 3.586, -2.781], [-1.553, 6.276, -2.781], [-1.553, 0.897, -2.781], [0.0, 3.586, -2.781], [1.553, 6.276, -2.781], [-4.659, 2.69, -2.193], [-3.106, 5.38, -2.193], [-1.553, 2.69, -2.193], [0.0, 5.38, -2.193], [0.0, 0.0, -2.193], [1.553, 2.69, -2.193], [3.106, 5.38, -2.193], [-4.659, 2.69, -0.294], [-3.106, 5.38, -0.294], [-1.553, 2.69, -0.294], [0.0, 5.38, -0.294], [0.0, 0.0, -0.294], [1.553, 2.69, -0.294], [3.106, 5.38, -0.294], [-6.212, 3.586, 0.294], [3.106, 3.586, 0.294], [-3.106, 3.586, 0.294], [-1.553, 6.276, 0.294], [-1.553, 0.897, 0.294], [0.0, 3.586, 0.294], [1.553, 6.276, 0.294], [-6.212, 3.586, 2.193], [3.106, 3.586, 2.193], [-3.106, 3.586, 2.193], [-1.553, 6.276, 2.193], [-1.553, 0.897, 2.193], [0.0, 3.586, 2.193], [1.553, 6.276, 2.193], [-4.659, 2.69, 2.781], [-3.106, 5.38, 2.781], [-1.553, 2.69, 2.781], [0.0, 5.38, 2.781], [0.0, 0.0, 2.781], [1.553, 2.69, 2.781], [3.106, 5.38, 2.781], [-4.65, 2.692, 4.679], [-3.108, 5.37, 4.679], [-1.56, 2.695, 4.679], [0.0, 5.379, 4.674], [0.0, -0.0, 4.684], [1.553, 2.69, 4.674], [3.106, 5.379, 4.674], [-6.202, 3.588, 5.265], [3.108, 3.584, 5.269], [-3.106, 3.586, 5.313], [-1.557, 6.266, 5.265], [-1.559, 0.904, 5.265], [-0.003, 3.586, 5.269], [1.554, 6.278, 5.27], [-6.191, 3.585, 7.157], [-1.563, 6.258, 7.156], [-1.563, 0.914, 7.157], [-0.008, 3.586, 7.162], [3.11, 3.579, 7.161], [1.557, 6.282, 7.162], [-3.106, 3.586, 7.242], [-0.0, -0.001, 7.663], [1.547, 2.695, 7.749], [0.008, 5.382, 7.75], [3.104, 5.37, 7.751], [-4.668, 2.673, 7.813], [-1.534, 2.689, 7.812], [-3.115, 5.395, 7.812], [-0.0, -0.001, 9.499], [1.488, 2.718, 9.631], [3.113, 5.307, 9.633], [0.058, 5.419, 9.633], [-1.49, 2.682, 9.752], [-4.696, 2.638, 9.753], [-3.132, 5.436, 9.751], [-3.106, 3.586, 10.192], [-1.506, 6.346, 10.228], [-6.296, 3.591, 10.226], [-1.515, 0.82, 10.227], [1.624, 6.222, 10.356], [3.025, 3.55, 10.355], [0.012, 3.672, 10.352], [1.556, 4.483, 11.98], [-0.002, 0.0, 11.969], [-5.652, 4.368, 12.06], [-2.513, 0.99, 12.063], [-1.152, 5.402, 12.064], [-3.101, 3.582, 12.026], [-0.444, 2.763, 12.822], [4.041, 3.616, 12.826], [1.058, 7.074, 12.827], [-6.722, 3.577, 14.239], [-1.295, 0.461, 14.238], [-1.31, 6.724, 14.239], [2.603, 5.389, 14.26], [1.814, 3.122, 14.259], [0.242, 4.934, 14.261], [-2.076, 4.489, 14.285], [-2.842, 2.249, 14.286], [-4.404, 4.025, 14.287], [-5.184, 1.78, 15.772], [4.129, 3.6, 15.769], [-0.507, 2.698, 15.77], [-3.112, 3.59, 16.27], [-0.003, 0.007, 16.233], [1.548, 4.487, 16.259], [-2.589, 0.904, 16.763], [-1.043, 5.389, 16.763], [2.065, 1.798, 16.763], [-4.17, 2.677, 18.267], [5.151, 4.478, 18.261], [0.491, 3.578, 18.269], [-6.455, 2.238, 18.261], [2.868, 4.038, 18.266], [-1.79, 3.139, 18.267], [1.282, 5.859, 18.266], [-3.377, 4.968, 18.267], [-0.267, 1.377, 18.258], [-2.595, 0.905, 19.771], [-1.043, 5.387, 19.779], [2.066, 1.801, 19.773], [-3.115, 3.591, 20.261], [-0.004, 0.006, 20.26], [1.545, 4.489, 20.267], [-5.185, 1.796, 20.751], [4.137, 3.588, 20.75], [-0.52, 2.693, 20.748], [-2.846, 2.218, 22.25], [-1.3, 6.692, 22.261], [1.818, 3.114, 22.256], [2.606, 5.399, 22.253], [-2.052, 4.498, 22.269], [1.054, 0.921, 22.255], [-1.326, 0.46, 22.25], [0.222, 4.945, 22.259], [-4.43, 4.044, 22.261], [-5.196, 1.789, 23.766], [4.145, 3.589, 23.775], [-0.514, 2.697, 23.767], [-3.112, 3.592, 24.252], [0.004, 0.013, 24.238], [1.551, 4.481, 24.243], [-2.593, 0.914, 24.706], [-1.046, 5.387, 24.775], [2.074, 1.799, 24.755]]}}], "notes_on_the_results": {"known_limit": "This design's search didn't favour stoichiometric faces.", "notes": ["in cell 1 the two interfaces together hold much more N than the semiconductor's formula gives, as the search could add and remove atoms; a real contact with less N to draw on could have another barrier", "the chemical potentials given are in the middle of the range that the two crystals allow; the search could add or remove atoms at those, as if from a reservoir, and the interface energy includes what that gained; had the two crystals been their only source, with pure elements left over, the same cells would give about 2.8 J/m², or less if those elements reacted in turn"]}, "run_times": ["structure search with the learned potential PET-MAD, 2 runs (214 to 278 atoms): 1,223 to 2,405 s each on 16 vCPUs (AMD EPYC).", "r²SCAN relaxation in our DFT code (214 atoms): 385 s on 16 vCPUs (AMD EPYC).", "r²SCAN single point in our DFT code (214 atoms): 2,212 s on 16 vCPUs (AMD EPYC)."]}